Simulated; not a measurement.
{"formula": "AgAu2Zn", "space_group": "Imm2", "property": "orbital make-up of the electronic states", "method": {"name": "r²SCAN, with Löwdin's projections of the states", "program": "our DFT code", "known_error": "In our tests on 61 crystals, our DFT code and VASP agreed within 0.05 eV on a centre and 1 point on a share nine times in ten, but another choice of orbitals often changes a share by 10 to 60% of itself, and typically moves a centre by 0.1 eV, or by 0.3 for an early metal's d and 0.7 for a metal's p."}, "notes": ["Our DFT code projects the states on free atoms' orbitals, made orthogonal by Löwdin's method, and our own script averages over energy, so counts and shares are approximate.", "A shell's centre is the mean energy of the middle 80% of its filled states, over all its element's atoms, and its marks are the means around their 10% and 90% points. Its count includes its share of the bonds, so a formally empty shell has one too.", "In our tests against measurement (in arXiv:1505.05245 and arXiv:2007.11150), r²SCAN put the d states of Zn and Cd 1.6 to 3.2 eV too high.", "Energies are from the Fermi level, and states are counted down to −12 eV, or −17 for Zn 3d. A shell may have gaps between its marks, so its centre is a mean and needn't be a level. Weight in a distant band can pull a mark far out, and the centre too.", "Densities of states are of both spins, and are converged to about 5%, except beside narrow peaks and in dips. Those at the Fermi level are averaged over about 0.1 eV, so beside a steep edge they take in its tail.", "These states are calculated without spin–orbit coupling, which would split Au 5d."], "caution": "Some of these results are doubtful; see the notes after them.", "structure": {"cell": {"a": 3.831, "b": 4.154, "c": 8.35}, "sites": [["Ag", "2a", 0, 0, 0], ["Au", "2a", 0, 0, 0.48], ["Au", "2b", 0, 0.5, 0.2392], ["Zn", "2b", 0, 0.5, 0.7441]], "relaxed_in": "r²SCAN", "starting_structure": "a calculated one from the Alexandria database"}, "values": {"filled_shells": {"Ag 4d": {"electrons_per_atom": 9.9, "centre_eV": -4.95, "lower_mark_eV": -6.5, "upper_mark_eV": -3.3}, "Au 5d": {"electrons_per_atom": 9.8, "centre_eV": -4.66, "lower_mark_eV": -6.5, "upper_mark_eV": -2.9}, "Zn 3d": {"electrons_per_atom": 10.0, "centre_eV": -7.75, "lower_mark_eV": -8.0, "upper_mark_eV": -6.9}}, "states_at_the_fermi_level_per_eV_per_atom": 0.28, "mean_states_per_eV_per_atom_in_ranges_from_the_fermi_level": {"−1.5 to 0 eV": 0.26, "−0.3 to 0 eV": 0.27, "0 to 0.3 eV": 0.28, "0 to 1.5 eV": 0.24}, "shares_at_the_fermi_level_percent": {"Au 5d": 12, "Ag 4d": 5, "the rest": 83}, "states_at_the_fermi_level_per_eV_per_atom_of_its_element": {"Ag 4d": 0.053, "Au 5d": 0.066, "Zn 3d": 0.005}}, "ground_state": {"method": "r²SCAN", "program": "our DFT code", "energy_above_hull_meV_per_atom": 35, "magnetic_order": "none"}, "notes_on_the_results": {"notes": ["Within 1.5 eV of the Fermi level the density of states, per eV and atom and averaged over about 0.1 eV, is highest (0.28) at +0.15 eV. Within 1.5 eV of the Fermi level it is lowest (0.18) at +1.45 eV.", "The rest of the states lies in shells that aren't named, such as most elements' outer s, or in no orbital, as between the atoms. At the Fermi level it is so large that the named shells are a poor description. Most metals' empty p shells aren't projected on, so their neighbours' counts and shares take in part of that weight.", "The remaining notes are on the crystal's structure and ground state.", "The crystal lies 35 meV per atom above another structure of this formula, one built by analogy with a form of CuAgAu₂, in space group P4/mmm."]}, "run_times": {"this_property": ["Our DFT code, r²SCAN single point with density of states (4 atoms, 10×10×10 k-mesh, 19×19×19 k-mesh for the density of states): 30 s on 16 vCPUs (Intel Xeon)."]}}